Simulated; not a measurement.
{"formula": "BaF2", "space_group": "Fm-3m", "property": "the elastic constants, and the bulk, shear and Young's moduli", "method": {"name": "small strains, starting from the crystal as relaxed in rev-vdW-DF2", "program": "VASP 6.6.1", "run_in": "rev-vdW-DF2", "as_run": ["VASP strained the relaxed crystal, in rev-vdW-DF2."], "in_general": "The cell is strained slightly along each independent direction, its atoms are relaxed, and the elastic constants are read from the stresses, in the ground state's own method and magnetic order. The moduli are Hill's means for a dense polycrystal at 0 K. They say how a perfect crystal gives at first, and nothing of when it yields or breaks. Our DFT code, VASP or ABINIT gives the forces and stresses, and our own scripts fit the constants to them. Outside our DFT code they also relax the atoms, and they correct VASP's stress for its cutoff."}, "notes": ["VASP strained the relaxed crystal, in rev-vdW-DF2."], "structure": {"cell": {"a": 6.192}, "sites": [["Ba", "4a", 0, 0, 0], ["F", "8c", 0.25, 0.25, 0.25]], "relaxed_in": "rev-vdW-DF2", "starting_structure": "a measured one from the Crystallography Open Database"}, "values": {"bulk_modulus_in_GPa": 58, "shear_modulus_in_GPa": 25, "Young's_modulus_in_GPa": 65}, "notes_on_the_results": {"notes": ["Elastic constants in GPa (atoms relaxed under strains of about 1%): C₁₁ = 91.1, C₁₂ = 42.1, C₄₄ = 24.6.", "A polycrystal, by Hill's mean: bulk modulus 58.4 GPa, shear modulus 24.6 GPa, Young's modulus 64.6 GPa, Poisson's ratio 0.32."]}, "run_times": {"this_calculation": ["The learned potential PET-OMat, finite-difference Hessian to precondition DFT's relaxation, 2 runs (3 atoms): 11 to 12 s each on 4 vCPUs (AMD EPYC).", "VASP, rev-vdW-DF2 relaxation in a fixed cell for the elastic constants, 2 runs (3 atoms, 7×7×7 k-mesh, 3 steps): 46 to 51 s each on 16 vCPUs (AMD EPYC).", "Together these used 27 vCPU-minutes."]}}